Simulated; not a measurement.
{"what": "Decomposition of Al(C2H5)I2 in the gas", "formula": "AlC2H5I2", "about": "The first step by which one uncharged molecule falls into two, in the gas, which competes with atomic layer deposition. Routes of several steps, chains of radicals, reactions between molecules and those on surfaces weren't searched, and any of them can be far faster. The molecule is a precursor, a co-reactant or a possible by-product of a cycle that deposits a conductor, and may never have been made. Formulas show which atoms are joined, and no multiple bonds.", "method": {"program": "The DFT code, in Gaussian basis sets, with all electrons and scalar relativity (X2C), but for the values that are marked as in plane waves.", "search": "The learned potential OrbMol-v2 searched each species' shapes, conformers and spins. It also ranked the breaking of every bond outside a ring, and the usual eliminations, in which an atom or group moves through a ring of up to six to another that then leaves. It sought the saddles of up to six with low products. DFT followed the loss of each ligand from a metal, and what the potential found likeliest of the rest. Retro-ene steps, those that break two bonds of a ring, and most within one alkyl group weren't searched.", "structures": "The lowest few forms of each low spin, and the saddles, were relaxed in PBE0-D3(BJ), which also gave the harmonic vibrations. That used x2c-TZVPPall on C and H, and the energies' basis on other atoms.", "energies": "Single points on those structures, each with a search for lower electronic states, in x2c-TZVPPall (quadruple zeta from K on) with added diffuse functions, and with no counterpoise correction. Open shells are unrestricted, and so is a singlet where that lowers it. Each species has the spin that is lowest in ωB97M-V, which is the main method, and a saddle has the molecule's. ωB97M(2) is a double hybrid, which can fail badly for a partly filled d shell.", "CCSD(T)": "On restricted Hartree–Fock orbitals, in x2c-TZVPPall, plus MP2's change on going to x2c-QZVPPall with added diffuse functions. Hf to Hg instead have cc-pwCVTZ-PP and cc-pwCVQZ-PP, with core potentials. The valence is correlated, with any shells just under it. It isn't extrapolated to a complete basis.", "plane_waves": "Four functionals that are used on metals' surfaces are shown for comparison, and enter no rate. They are PAW single points on the same structures and spins, with 10 Å or more between periodic images, and cutoffs centred on 510 or 570 eV. RPBE has no dispersion, and optB88-vdW is close kin to rev-vdW-DF2, so their agreement shows little.", "thermal_terms": "An ideal gas of rigid rotors with unscaled harmonic vibrations, in one conformer. The entropy of modes under about 100 cm⁻¹ is damped by Grimme's formula. All the methods share these terms, and the spin–orbit shift.", "charges_and_bond_orders": "Intrinsic charges come from the DFT code's own form of intrinsic atomic orbitals, and bond orders are Wiberg–Mayer indices in similar orbitals.", "rates": "A channel with a saddle has transition-state theory's rate, with no tunnelling. One without is a rough ceiling, as no path was calculated: the equilibrium constant, times the rate at which its products would rejoin at every collision of hard spheres 5 Å across. That ceiling and kT/h cap every channel. A barrier to rejoining, a change of spin or the need to line up can make the real rate lower by powers of ten. Each is then slowed to 100 Pa of N2 by Lindemann and Hinshelwood's formula, with strong collisions and harmonic states. They're forward rates alone, and an error of 10 kJ/mol changes one 8-fold at 300 °C. The shared entropies' error can be tenfold too, and isn't in the spread."}, "check_against_measurements": "A check on 9 measured activation energies (of β-hydride elimination from alkyls of B, Al and Ga, and of the decay of SiH4, Si2H6 and GeH4) missed its marks, as only 5 gave a saddle in PBE0. With ωB97M-V added for such saddles, 9 of the same cases give one, and ωB97M-V is off by a mean of 10 kJ/mol (6.3%), and most on Si2H6, whose saddle lies under its products. Its changes between like molecules are 83% off, and too few are clear for a verdict. On 36 measured main-group bond enthalpies (nearly all to H, halogens or alkyls, and none of them to Ga or In), ωB97M-V is off by a mean of 10 kJ/mol (3.1%), and passes the marks that were set beforehand. Against 5 measured rates of silanes' and aluminium alkyls' eliminations at high pressure, the rates were off by a mean factor of 18.1 in ωB97M-V, 19.8 in PBE0-D3(BJ) and 86.0 in r²SCAN-D4. As free-energy barriers, in ωB97M-V, 8 differences between them of over 0.2 eV (0.68 on average) were 29% off, and 100% had the right sign. So ωB97M-V missed our pass mark (tenfold, with differences under 50% off and 85% right in sign). No transition metal's rate was checked, nor the slowing at low pressure.", "searched": {"starts_of_the_molecule": 28, "channels_ranked_by_the_learned_potential": 10, "saddles_sought": 2, "saddles_that_it_found": 2}, "channels": [{"reaction": "Al(C2H5)I2 → AlHI2 + C2H4", "how": "H moves from C to Al through a ring of 4 atoms, and the bond between that Al and C breaks", "products_less_the_molecule": {"enthalpy_at_298_K_kJ_per_mol": {"ωB97M-V": 132.4, "PBE0-D3(BJ)": 146.4, "r²SCAN-D4": 137.8, "ωB97M(2)": 132.6, "CCSD(T)": 127.1}, "agreement": "They agree on its sign, and span 19 kJ/mol, or 15% of ωB97M-V's.", "the_same_in_plane_waves": {"rev-vdW-DF2": 124.1, "r²SCAN+rVV10": 140.0, "optB88-vdW": 121.5, "RPBE": 107.8}, "spin–orbit_shift_within_those_kJ_per_mol (self-consistent two-component PBE0's)": -0.1, "PBE0-D3(BJ)_entropy_at_298_K_and_1_bar_J_per_mol_K": 142}, "saddle": {"notes": "It's the lowest of 16 tries with the learned potential, refined in PBE0-D3(BJ). It was followed downhill to both sides in PBE0-D3(BJ).", "over_the_molecule": {"enthalpy_at_298_K_kJ_per_mol": {"ωB97M-V": 146.0, "PBE0-D3(BJ)": 140.5, "r²SCAN-D4": 131.6, "ωB97M(2)": 151.3, "CCSD(T)": 149.1}, "agreement": "They agree on its sign, and span 20 kJ/mol, or 14% of ωB97M-V's.", "the_same_in_plane_waves": {"rev-vdW-DF2": 129.6, "r²SCAN+rVV10": 130.2, "optB88-vdW": 129.8, "RPBE": 135.4}, "spin–orbit_shift_within_those_kJ_per_mol (self-consistent two-component PBE0's)": -0.1, "PBE0-D3(BJ)_entropy_at_298_K_and_1_bar_J_per_mol_K": -18}, "in_PBE0-D3(BJ)": {"imaginary_wavenumber_cm⁻¹": 658, "breaking": [{"bond": "C–H", "length_Å": 1.751, "PBE0_order": 0.27}, {"bond": "Al–C", "length_Å": 2.104, "PBE0_order": 0.44}], "forming": [{"bond": "Al–H", "length_Å": 1.649, "PBE0_order": 0.53}], "atoms_Å": "Al 0.000 0.000 0.000; C 1.957 -0.725 -0.273; H 2.370 -0.855 0.719; H 1.868 -1.603 -0.900; C 2.000 0.537 -0.869; H 0.466 1.375 -0.780; H 2.430 1.383 -0.347; H 1.934 0.644 -1.945; I -0.397 0.476 2.403; I -1.583 -1.287 -1.414"}}, "forward_rate_at_300_°C": {"log10_per_s_in_100_Pa_of_N2": {"ωB97M-V": -1.1, "PBE0-D3(BJ)": -0.6, "r²SCAN-D4": 0.3, "ωB97M(2)": -1.5, "CCSD(T)": -1.3}, "in_ωB97M-V": {"at_high_pressure": {"log10_per_s": -1.1, "Arrhenius_energy_kJ_per_mol": 153, "log10_of_the_prefactor_per_s": 12.9}, "log10_of_the_share_of_10_Pa_of_this_reactant_that_this_step_alone_would_split_at_equilibrium": -0.3}}}, {"reaction": "Al(C2H5)I2 → AlI2 + C2H5", "how": "a ligand leaves the metal", "products_less_the_molecule": {"enthalpy_at_298_K_kJ_per_mol": {"ωB97M-V": 317.4, "PBE0-D3(BJ)": 295.0, "r²SCAN-D4": 279.7, "ωB97M(2)": 317.7, "CCSD(T)": 313.5}, "agreement": "They agree on its sign, and span 38 kJ/mol, or 12% of ωB97M-V's.", "the_same_in_plane_waves": {"rev-vdW-DF2": 286.6, "r²SCAN+rVV10": 280.8, "optB88-vdW": 285.0, "RPBE": 258.9}, "spin–orbit_shift_within_those_kJ_per_mol (self-consistent two-component PBE0's)": -1.3, "PBE0-D3(BJ)_entropy_at_298_K_and_1_bar_J_per_mol_K": 179}, "ceiling_on_the_forward_rate_at_300_°C": {"log10_per_s_in_100_Pa_of_N2": {"ωB97M-V": -9.6, "PBE0-D3(BJ)": -7.6, "r²SCAN-D4": -6.4, "ωB97M(2)": -9.6, "CCSD(T)": -9.2}, "in_ωB97M-V": {"at_high_pressure": {"log10_per_s": -9.5, "Arrhenius_energy_kJ_per_mol": 317, "log10_of_the_prefactor_per_s": 19.4}, "log10_of_the_share_of_10_Pa_of_this_reactant_that_this_step_alone_would_split_at_equilibrium": -7.7}}}, {"reaction": "Al(C2H5)I2 → Al(C2H5)I + I", "how": "a ligand leaves the metal", "products_less_the_molecule": {"enthalpy_at_298_K_kJ_per_mol": {"ωB97M-V": 337.2, "PBE0-D3(BJ)": 333.0, "r²SCAN-D4": 330.7, "ωB97M(2)": 345.1, "CCSD(T)": 343.5}, "agreement": "They agree on its sign, and span 14 kJ/mol, or 4% of ωB97M-V's.", "the_same_in_plane_waves": {"rev-vdW-DF2": 321.2, "r²SCAN+rVV10": 331.8, "optB88-vdW": 319.8, "RPBE": 300.2}, "spin–orbit_shift_within_those_kJ_per_mol (self-consistent two-component PBE0's)": -32.0, "PBE0-D3(BJ)_entropy_at_298_K_and_1_bar_J_per_mol_K": 145}, "ceiling_on_the_forward_rate_at_300_°C": {"log10_per_s_in_100_Pa_of_N2": {"ωB97M-V": -13.4, "PBE0-D3(BJ)": -13.0, "r²SCAN-D4": -12.8, "ωB97M(2)": -14.1, "CCSD(T)": -14.0}, "in_ωB97M-V": {"at_high_pressure": {"log10_per_s": -13.4, "Arrhenius_energy_kJ_per_mol": 337, "log10_of_the_prefactor_per_s": 17.4}, "log10_of_the_share_of_10_Pa_of_this_reactant_that_this_step_alone_would_split_at_equilibrium": -9.5}}}], "these_channels_together": {"conditions": "10 Pa of the vapour in 100 Pa of N2. In ωB97M-V at 300 °C the fastest is Al(C2H5)I2 → AlHI2 + C2H4, which has the rate of its saddle. It's for single molecules, with no oligomer counted.", "fastest_of_them_at_300_°C": "the same in every method", "log10_of_the_forward_rate_per_s": {"100 °C": {"ωB97M-V": -8.5, "PBE0-D3(BJ)": -7.7, "r²SCAN-D4": -6.4, "ωB97M(2)": -9.2, "CCSD(T)": -8.9}, "200 °C": {"ωB97M-V": -4.0, "PBE0-D3(BJ)": -3.4, "r²SCAN-D4": -2.4, "ωB97M(2)": -4.6, "CCSD(T)": -4.3}, "300 °C": {"ωB97M-V": -1.1, "PBE0-D3(BJ)": -0.6, "r²SCAN-D4": 0.3, "ωB97M(2)": -1.5, "CCSD(T)": -1.3}, "400 °C": {"ωB97M-V": 1.0, "PBE0-D3(BJ)": 1.4, "r²SCAN-D4": 2.1, "ωB97M(2)": 0.6, "CCSD(T)": 0.8}}, "spread_across_methods_in_powers_of_ten": {"100 °C": 2.8, "200 °C": 2.2, "300 °C": 1.8, "400 °C": 1.5}, "°C_at_which_the_forward_rate_reaches_0.01_per_s": {"ωB97M-V": 265, "PBE0-D3(BJ)": 245, "r²SCAN-D4": 215, "ωB97M(2)": 280, "CCSD(T)": 275}, "°C_at_which_Al(C2H5)I2 → AlHI2 + C2H4_alone_would_split_1%_of_10_Pa_of_its_reactant_at_equilibrium": {"ωB97M-V": 170, "PBE0-D3(BJ)": 215, "r²SCAN-D4": 190, "ωB97M(2)": 170, "CCSD(T)": 155}}, "species": [{"species": "Al(C2H5)I2", "spin_in_ωB97M-V": "singlet", "in_PBE0-D3(BJ)": {"ligands": [{"ligand": "C2H5", "count": 1, "distances_Å": {"Al–C": [1.945]}, "summed_bond_order": 0.83, "intrinsic_charge_e": -0.31}, {"ligand": "I", "count": 2, "distances_Å": {"Al–I": [2.472]}, "summed_bond_order": 1.1, "intrinsic_charge_e": -0.19}], "centre's_charge_e": {"intrinsic": 0.7, "Bader": 2.18}, "dipole_moment_D": 1.84, "highest_filled_level_eV": -7.6, "orbital_gap_eV": 6.15, "zero_point_energy_kJ_per_mol": 175.1, "entropy_at_298_K_J_per_mol_K": 403, "atoms_Å": "Al 0.000 0.000 0.000; C 1.697 0.080 -0.946; H 2.324 -0.715 -0.527; H 1.495 -0.235 -1.977; C 2.418 1.424 -0.912; H 1.815 2.217 -1.357; H 2.644 1.735 0.110; H 3.363 1.383 -1.460; I -0.878 1.952 1.236; I -1.353 -2.068 0.010"}}, {"species": "AlI2", "spin_in_ωB97M-V": "doublet", "in_PBE0-D3(BJ)": {"ligands": [{"ligand": "I", "count": 2, "distances_Å": {"Al–I": [2.493]}, "summed_bond_order": 1.17, "intrinsic_charge_e": -0.17}], "centre's_charge_e": {"intrinsic": 0.34, "Bader": 1.42}, "atoms_Å": "Al 0.000 0.000 0.000; I 1.438 1.149 1.682; I 0.292 -2.440 -0.414"}}, {"species": "C2H5", "spin_in_ωB97M-V": "doublet", "in_PBE0-D3(BJ)": {"bond_lengths_Å": {"C–H": [1.08, 1.09, 1.1], "C–C": [1.48]}, "atoms_Å": "C 0.000 0.000 0.000; H -0.534 0.409 0.847; H -0.582 -0.301 -0.861; C 1.445 -0.302 0.085; H 1.968 0.394 0.744; H 1.925 -0.270 -0.895; H 1.629 -1.309 0.488"}}, {"species": "Al(C2H5)I", "spin_in_ωB97M-V": "doublet", "in_PBE0-D3(BJ)": {"ligands": [{"ligand": "C2H5", "count": 1, "distances_Å": {"Al–C": [1.981]}, "summed_bond_order": 0.86, "intrinsic_charge_e": -0.3}, {"ligand": "I", "count": 1, "distances_Å": {"Al–I": [2.515]}, "summed_bond_order": 1.14, "intrinsic_charge_e": -0.22}], "centre's_charge_e": {"intrinsic": 0.53, "Bader": 1.42}, "atoms_Å": "Al 0.000 0.000 0.000; C 0.231 0.956 -1.720; H -0.438 0.484 -2.446; H -0.180 1.959 -1.552; C 1.662 1.029 -2.241; H 2.072 0.036 -2.436; H 1.716 1.594 -3.176; H 2.327 1.512 -1.524; I 2.065 -0.399 1.378"}}, {"species": "I", "spin_in_ωB97M-V": "doublet"}, {"species": "AlHI2", "spin_in_ωB97M-V": "singlet", "in_PBE0-D3(BJ)": {"ligands": [{"ligand": "H", "count": 1, "distances_Å": {"Al–H": [1.568]}, "summed_bond_order": 0.88, "intrinsic_charge_e": -0.21}, {"ligand": "I", "count": 2, "distances_Å": {"Al–I": [2.459]}, "summed_bond_order": 1.13, "intrinsic_charge_e": -0.18}], "centre's_charge_e": {"intrinsic": 0.57, "Bader": 2.17}, "atoms_Å": "Al 0.000 0.000 0.000; H -0.079 -0.419 1.509; I -1.718 1.458 -0.985; I 1.841 -0.797 -1.423"}}, {"species": "C2H4", "spin_in_ωB97M-V": "singlet", "in_PBE0-D3(BJ)": {"bond_lengths_Å": {"C–H": [1.08], "C–C": [1.32]}, "atoms_Å": "C 0.000 0.000 0.000; H 0.339 -0.491 0.905; H 0.673 0.726 -0.442; C -1.177 -0.274 -0.539; H -1.516 0.216 -1.444; H -1.849 -1.000 -0.097"}}], "relaxed_again_in_plane_waves": {"method": "From the same search, relaxed in rev-vdW-DF2 with the spin held, and with vibrations by finite differences. Its entropy is harmonic, at 1 bar, with softer modes raised to 50 cm⁻¹.", "species": [{"species": "Al(C2H5)I2", "in_rev-vdW-DF2": {"spin": "singlet", "entropy_at_298_K_J_per_mol_K": 415, "wavenumbers_cm⁻¹_(imaginary_as_negative)": "25 70 74 119 199 216 276 416 584 606 903 938 997 1176 1211 1373 1392 1448 1455 2919 2940 2952 2997 3011"}}]}, "run_times": ["search over shapes, conformers and spins, with the learned potential OrbMol-v2, 6 runs (3 to 10 atoms): 11 to 32 s each on 4 vCPUs (AMD EPYC, Intel Xeon).", "rev-vdW-DF2 relaxations and vibrations in plane waves, in the DFT code (10 atoms): 1,011 s on 8 vCPUs (AMD EPYC).", "single points in four functionals in plane waves, in the DFT code, 9 runs (1 to 10 atoms): 59 to 297 s each on 8 vCPUs (AMD EPYC).", "PBE0-D3(BJ) relaxations and vibrations, in the DFT code (10 atoms): 104 s on 8 vCPUs (AMD EPYC).", "single points in four functionals, with PBE0's charges and bond orders, in the DFT code, 2 runs (10 atoms): 70 to 105 s each on 8 vCPUs (AMD EPYC).", "survey of the ways to fall apart, with the learned potential OrbMol-v2 (10 atoms): 79 s on 4 vCPUs (AMD EPYC).", "PBE0 single points without and with spin–orbit coupling, in the DFT code, 8 runs (1 to 10 atoms): 3 to 48 s each on 4 vCPUs (AMD EPYC).", "CCSD(T) in a triple-zeta basis, and MP2 in a quadruple-zeta one, in the DFT code, 2 runs (10 atoms): 40 to 82 s each on 16 vCPUs (AMD EPYC).", "PBE0-D3(BJ) relaxations and vibrations, in the DFT code, 6 runs (1 to 9 atoms): 8 to 408 s each on 4 vCPUs (AMD EPYC).", "single points in four functionals, with PBE0's charges and bond orders, in the DFT code, 6 runs (1 to 9 atoms): 8 to 106 s each on 4 vCPUs (AMD EPYC).", "CCSD(T) in a triple-zeta basis, and MP2 in a quadruple-zeta one, in the DFT code, 3 runs (3 to 9 atoms): 10 to 163 s each on 8 vCPUs (AMD EPYC).", "CCSD(T) in a triple-zeta basis, and MP2 in a quadruple-zeta one, in the DFT code, 3 runs (1 to 7 atoms): 5 to 9 s each on 4 vCPUs (AMD EPYC).", "search for a saddle point, with the learned potential OrbMol-v2, 2 runs (10 atoms): 108 to 157 s each on 4 vCPUs (AMD EPYC).", "PBE0-D3(BJ) saddle search and vibrations, in the DFT code (10 atoms): 345 s on 8 vCPUs (AMD EPYC)."]}